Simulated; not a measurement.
{"formula": "V4FeIr5", "space_group": "P4/mmm", "property": "Mössbauer parameters", "of": {"nucleus": "193Ir"}, "method": {"name": "r²SCAN", "program": "dft", "known_error": "These runs use the DFT code's usual PAW data, as the ground state did."}, "notes": ["The hyperfine field rests on the calculated magnetic order, leaves out its orbital and dipolar parts, which can be as large, and isn't given as a value. It has hardly been tested at this nucleus, and may be several times off.", "Spin–orbit coupling is left out, which can move the gradients at and beside Ir. In our tests it moved some heavy elements' by next to nothing, and Bi's in Bi₂Se₃ by over half.", "The gradients are those of the magnetic state, whose order, uneven filling of the orbitals or slight distortion can give a site a gradient or an asymmetry that the structure's symmetry forbids.", "The remaining notes are on the crystal's structure and ground state.", "r²SCAN puts the magnetic metals Cr, Fe and Co too low in energy beside many of their compounds, so one that has been made can seem unstable, most of all where that element is among its competing phases.", "r²SCAN can give a metal moments that are too large, or that the real one lacks, and can choose the wrong order."], "caution": "The crystal's structure or ground state is in some doubt; see the notes after the results.", "values": {"sites": {"Ir1": {"isomer_shift_mm_per_s": 1.3, "quadrupole_splitting_mm_per_s": 1.65, "Vzz_1e21_V_per_m2": 10.7, "asymmetry": 0.02, "Vzz_axis": "along c", "contact_hyperfine_field_T": null}, "Ir2": {"isomer_shift_mm_per_s": 0.95, "quadrupole_splitting_mm_per_s": 1.69, "Vzz_1e21_V_per_m2": 10.9, "asymmetry": 0.15, "Vzz_axis": "along c", "contact_hyperfine_field_T": null}, "Ir3": {"isomer_shift_mm_per_s": 1.3, "quadrupole_splitting_mm_per_s": 1.73, "Vzz_1e21_V_per_m2": 11.2, "asymmetry": 0.03, "Vzz_axis": "along c", "contact_hyperfine_field_T": null}}, "mean_isomer_shift_mm_per_s": 1.16}, "structure": {"cell": {"a": 2.764, "c": 17.91}, "sites": [["V", "2g", 0, 0, 0.1972], ["V", "2g", 0, 0, 0.3992], ["Fe", "1a", 0, 0, 0], ["Ir", "1d", 0.5, 0.5, 0.5], ["Ir", "2h", 0.5, 0.5, 0.0982], ["Ir", "2h", 0.5, 0.5, 0.2985]], "relaxed_in": "r²SCAN", "starting_structure": "a calculated one from the Alexandria database"}, "ground_state": {"method": "r²SCAN", "program": "dft", "energy_above_hull_meV_per_atom": 58, "magnetic_order": "antiferromagnetic"}, "notes_on_the_results": {"notes": ["The parameters are for atoms at rest. Velocities are for the γ ray of 73 keV. The splitting has the sign of eQVzz, for the ground level's tabulated quadrupole moment Q of +751 mb (Stone, IAEA, INDC(NDS)-0833, 2021). A site's number counts its element's sites in the structure's order.", "At Ir1 the calculation gives a contact hyperfine field of zero.", "At Ir2 the calculation gives a contact hyperfine field of size 24.3 T.", "At Ir3 the calculation gives a contact hyperfine field of size 1.0 T.", "By Löwdin's projections in the DFT code, Ir1's d orbitals hold 7.95 electrons, and dxy + dx²−y² − (dxz + dyz)/2 − dz² is −0.03, with z along the axis of Vzz; Ir2's d orbitals hold 8.02 electrons, and dxy + dx²−y² − (dxz + dyz)/2 − dz² is −0.07, with z along the axis of Vzz; Ir3's d orbitals hold 7.95 electrons, and dxy + dx²−y² − (dxz + dyz)/2 − dz² is −0.04, with z along the axis of Vzz. These counts move charge from anions to cations, so they compare only between sites with like neighbours, and to about 0.03 electron. A positive imbalance makes Vzz more positive, but uneven p orbitals, which aren't counted, often outweigh it.", "The isomer shift is against Ir metal, from the density at the nucleus by a straight line that is fitted to the measured shifts of 7 sites. So few sites make the known error itself unsure, and five of them are complex ions, which we calculated in salts of our own choice.", "The remaining notes are on the crystal's structure and ground state.", "In its magnetic order, a distortion shifts atoms by up to 0.03 Å, which is averaged out in the structure that is given."]}, "run_times": {"this_property": ["r²SCAN single point with electric field gradients (40 atoms, 180 k-points, spin-polarised): 3.3 min on 16 vCPUs (Intel Xeon).", "r²SCAN single point with electric field gradients on a coarser k-mesh as a check (40 atoms, 112 k-points, spin-polarised): 8.0 min on 16 vCPUs (Intel Xeon).", "r²SCAN single point (40 atoms, 200 k-points, spin-polarised): 4.5 min on 16 vCPUs (AMD EPYC).", "Together these used 4.2 vCPU-hours."]}}